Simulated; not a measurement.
{"formula": "Zr5Pb3S", "space_group": "P6_3/mcm", "property": "dilute substitutional solute", "of": {"solute": "N", "on_the_site_of": "S"}, "method": {"name": "r²SCAN supercell, relaxed in a fixed cell and corrected for its strain", "program": "dft", "known_error": "In pure non-magnetic metals, plain r²SCAN missed 22 measured heats of solution by 0.13 eV on average and up to 0.5, 32 changes of volume by 0.6 Å³ and up to 3.8, with transition metals' the worst, and 18 bindings with a vacancy by 0.07 eV and up to 0.2, and all three heats at saturation were 0.3 to 0.7 eV too high; no compound was checked."}, "notes": ["One atom of N took the place of one of S in a supercell of 54 atoms that repeats every 10.6 Å, and the atoms were relaxed in the fixed cell.", "The values leave out spin–orbit coupling."], "values": {"replaces": "S", "heat_of_solution_from_its_element_eV": -3.43, "chemical_potential_of_the_replaced_atom_for_that_heat_from_its_element_eV": -3.92, "heat_of_solution_at_saturation_eV": 0.15, "change_of_volume_Å3_per_solute_atom": -8.2}, "structure": {"cell": {"a": 8.649, "c": 6.06}, "sites": [["Zr", "4d", "1/3", "2/3", 0], ["Zr", "6g", 0.2492, 0, 0.25], ["Pb", "6g", 0.6011, 0, 0.25], ["S", "2b", 0, 0, 0]], "relaxed_in": "r²SCAN", "starting_structure": "a calculated one from the Open Quantum Materials Database"}, "ground_state": {"method": "r²SCAN", "program": "dft", "energy_above_hull_meV_per_atom": 0, "magnetic_order": "none"}, "notes_on_the_results": {"notes": ["Its heat of solution on S is −3.43 eV, counted from N₂ molecules, so dissolving it gives off heat. That is for the growth of the host that favours the solute most, with a chemical potential, counted from the element at 0 K, of −3.92 eV for S, in equilibrium with solid Zr₅Pb₃ from the Materials Project. At saturation the heat on S is 0.15 eV, with chemical potentials, counted from the elements at 0 K, of −3.54 eV for N and −3.88 eV for S, in equilibrium with solid Zr₅Pb₄ (structure by analogy), solid ZrN from our own calculations and solid Zr₃PbN from Alexandria. That heat depends on how stable solid Zr₅Pb₄, solid ZrN and solid Zr₃PbN really are, for which only a predicted structure was used. The higher the heat at saturation, the less dissolves there. The other elements' sites weren't calculated, and may be cheaper.", "Relaxing moves the nearest atoms: 6 Zr by 0.26 Å inwards; 2 S by 0.03 Å inwards. The N stays on the site, and as nearest neighbours has 6 Zr at 2.38 Å and 2 S at 3.00 Å. By the cell's stress and the host's bulk modulus, each atom of N would shrink the crystal by 8.2 Å³, or 38% of a mean atom's volume. For the fixed cell's strain, 0.01 eV has been taken off its energy there. This state has no moments, and no run started with one on the solute.", "No site between the atoms was calculated. The cell was relaxed again after the N had been pushed 0.3 Å off its place, so that no symmetry could hold it. That gained no more than 0.02 eV. A lower form may still have been missed. Zero-point motion and the entropy of vibrations are left out."]}, "run_times": {"this_property": ["Choice of a supercell: 2 s on 16 vCPUs (Intel Xeon).", "r²SCAN single point, 5 runs: from 14 s (18 atoms, 384 k-points) to 1.7 min (54 atoms, 128 k-points) on 16 vCPUs, summing to 3.1 min.", "r²SCAN relaxation in a fixed cell, 3 runs (54 atoms, 3×3×3 k-mesh): from 19 s (4 steps) to 68 s (5 steps) on 16 vCPUs (AMD EPYC), summing to 1.8 min.", "Together these used 79 vCPU-minutes.", "Its runs, timed or not, include those on the perfect crystal, but not any shared ones behind its elements' energies and its competing phases."]}}